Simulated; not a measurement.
{"formula": "K3Ge2Nb3O13", "space_group": "P-62m", "property": "band gap under pressure", "method": {"name": "r²SCAN, from cells of slightly less and more volume with the shape and atoms relaxed, at 0 K", "program": "dft", "known_error": "In our tests of r²SCAN on nine mostly stiff crystals without moments, the gap's dE/d ln V was on average 1.0 eV from the measured one and its dE/dP 7 meV per GPa, though a soft crystal's error per GPa can be many times that."}, "notes": ["The remaining notes are on the crystal's structure and ground state.", "In a wide-gap oxide of Ti, V, Nb, Ta, Mo or W, the gap in r²SCAN is typically 0 to 15% below the measured edge of absorption, by our tests."], "caution": "Some of these results are doubtful; see the notes after them.", "values": {"gap_slope_with_pressure_meV_per_GPa": 57.0, "gap_slope_with_log_volume_eV": -5.29, "least_direct_gap_slope_with_log_volume_eV": -5.29, "hydrostatic_bulk_modulus_GPa": 92.9}, "structure": {"cell": {"a": 9.283, "c": 7.752}, "sites": [["K", "3f", 0.3975, 0, 0], ["K", "3g", 0.3924, 0, 0.5], ["Ge", "4h", "1/3", "2/3", 0.2262], ["Nb", "6i", 0.7686, 0, 0.2501], ["O", "2c", "1/3", "2/3", 0], ["O", "3f", 0.7202, 0, 0], ["O", "3g", 0.7945, 0, 0.5], ["O", "6i", 0.1732, 0, 0.2199], ["O", "12l", 0.1771, 0.7033, 0.2914]], "relaxed_in": "r²SCAN", "starting_structure": "a calculated one from the Materials Project"}, "ground_state": {"method": "r²SCAN", "program": "dft", "energy_above_hull_meV_per_atom": 28, "band_gap_eV": 3.01, "magnetic_order": "none"}, "notes_on_the_results": {"notes": ["With 2% less and more volume (steps of 0.02 in ln V), and the shape and atoms relaxed, the pressure changes by +1.92 and −1.79 GPa, which is a bulk modulus of 92.9 GPa. Each 1% of volume changes a by 0.28% and c by 0.43%.", "The r²SCAN gap changes by +108 meV when squeezed and by −104 meV when stretched, so dE/d ln V is −5.29 eV and dE/dP is 57.0 meV per GPa.", "The gap stays direct, so the least direct gap has nearly the same slope.", "A small strain leads to a lower energy, so the structure may be unstable, and these results are for it with its symmetry kept."]}, "run_times": {"this_property": ["r²SCAN relaxation in a fixed cell, 5 runs (42 atoms, 80 k-points): from 40 s (3 steps) to 65 s (5 steps) on 16 vCPUs (Intel Xeon), summing to 4.8 min.", "r²SCAN single point with band energies, 3 runs (42 atoms, 3×3×3 k-mesh): from 15 s (bands at 19 k-points) to 33 s (bands at 18 k-points) on 16 vCPUs, summing to 73 s.", "Together these used 96 vCPU-minutes."]}}